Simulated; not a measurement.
{"formula": "Fr8AmO6", "space_group": "R-3", "property": "electric field gradients and quadrupole couplings", "method": {"name": "r²SCAN+rVV10", "program": "dft", "known_error": "In our tests on 74 crystals, none a known magnet or with a U, 83 quadrupole couplings lay typically 10% from the measured ones, but small ones can be far off, and in four salts with nearly degenerate d orbitals Fe's Mössbauer splittings were mostly 1.6 to 3 times too large."}, "notes": ["The gradients are for atoms at rest. Vzz is the tensor's principal value of largest size. A coupling is the size of eQVzz/h, for the isotope's tabulated quadrupole moment Q (Stone, IAEA, INDC(NDS)-0833, 2021). A site's number counts its element's sites in the structure's order.", "Spin–orbit coupling is left out, which can move the gradients at and beside Am. In our tests it moved some heavy elements' by next to nothing, and Bi's in Bi₂Se₃ by over half.", "We haven't compared a gradient at Fr1 and Fr2 with measurement, so the known error doesn't cover it.", "The gradients are those of the magnetic state, whose order, uneven filling of the orbitals or slight distortion can give a site a gradient or an asymmetry that the structure's symmetry forbids. Where it makes a site's atoms differ, the largest is given. An NQR line leaves out the hyperfine field of that order, which would split it.", "The remaining notes are on the crystal's structure and ground state.", "Nearly all the compounds of Am and Fr from which the hull is built are copies of like elements' compounds, so a missing competing phase is likelier than usual.", "A partly filled 5f shell has several states in r²SCAN, and a calculation can end in one that is up to 0.1 eV per atom above the lowest, with another gap and another ranking of the magnetic orders. In our tests, r²SCAN's volumes for metals with moments on americium ran from 4 to 15% too large. In our tests against measurement, r²SCAN bound trivalent americium too weakly, by about 0.8 eV for each Am atom, and tetravalent by 0.4. So it can make americium divalent where it really isn't.", "The ground state's moments on americium are the spins alone, without the orbital moments that spin–orbit coupling brings. In trivalent americium, the usual kind, the orbital moment cancels the spin, so americium may really have no moment.", "Without a U, r²SCAN+rVV10 can turn an insulating oxide or halide with moments into a metal.", "r²SCAN+rVV10 can give a metal moments that are too large, or that the real one lacks, and can choose the wrong order."], "caution": "The crystal's structure or ground state is in some doubt; see the notes after the results.", "structure": {"cell": {"a": 7.263, "c": 29.333}, "sites": [["Fr", "6c", 0, 0, 0.3332], ["Fr", "18f", -0.0009, 0.3332, 0.2302], ["Am", "3a", 0, 0, 0], ["O", "18f", 0.0016, 0.2459, 0.0486]], "relaxed_in": "r²SCAN+rVV10", "starting_structure": "a guess, made by putting other elements into another crystal's structure, with its cell estimated from like compounds, by learned potentials and a fit to DFT's volumes"}, "values": {"sites": {"Fr1": {"Vzz_1e21_V_per_m2": 39.8, "asymmetry": 0.0}, "Fr2": {"Vzz_1e21_V_per_m2": -16.0, "asymmetry": 0.66}, "Am": {"Vzz_1e21_V_per_m2": null}, "O": {"Vzz_1e21_V_per_m2": 2.6, "asymmetry": 0.27, "Vzz_axis": "towards a neighbouring Am", "isotope": "17O", "quadrupole_coupling_size_MHz": 1.61, "highest_NQR_line_MHz": 0.476}}}, "ground_state": {"method": "r²SCAN+rVV10", "program": "dft", "energy_above_hull_meV_per_atom": 40, "magnetic_order": "antiferromagnetic", "kind_of_order_is_decided_in_this_method": false}, "notes_on_the_results": {"notes": ["In 10²¹ V/m², Vzz comes out as −24.5 (asymmetry 0.00) at Am. That isn't given as a value, since the f shell may be partly filled, and this calculation can't be relied on for which of its orbitals are filled.", "By Löwdin's projections, O's p orbital along the axis of Vzz holds 1.69 electrons, and the two across it 1.75 each on average. These counts move charge from anions to cations, so they compare only between sites with like neighbours, and to about 0.03 electron. In our tests an imbalance of under 0.2 electron followed the gradient poorly.", "At Fr1 and Fr2, a coarser mesh of k-points may change the gradient by up to a quarter, or by 0.04 × 10²¹ V/m² where it is small.", "The remaining notes are on the crystal's structure and ground state.", "The magnetic order is undecided, since the lowest states are too close to rank with confidence.", "Spin–orbit coupling, which is left out, splits the 5f bands of americium, and DFT can miss strong correlation in them, so the real states at the Fermi level may be quite different."]}, "run_times": {"this_property": ["r²SCAN+rVV10 single point with electric field gradients, 2 runs (30 atoms, spin-polarised): 5.0 min (120 k-points) and 7.2 min (72 k-points) on 16 vCPUs.", "r²SCAN+rVV10 single point with electric field gradients, 2 runs (30 atoms, spin-polarised): 4.0 min (72 k-points) and 13 min (120 k-points) on 32 vCPUs.", "r²SCAN+rVV10 single point (30 atoms, 128 k-points, spin-polarised): 13 min on 16 vCPUs (Intel Xeon).", "r²SCAN+rVV10 single point (30 atoms, 128 k-points, spin-polarised): 19 min on 32 vCPUs (Intel Xeon).", "Together these used 26 vCPU-hours."]}}